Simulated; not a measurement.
{"formula": "Ag(PF6)2", "space_group": "P-1", "property": "relaxed structure and formation energy", "method": {"name": "r²SCAN+rVV10", "program": "dft", "known_error": "On layered crystals in our tests, it missed measured formation enthalpies by 0.08 eV per atom and volumes by 1.9% on average; but in 131 F-rich crystals, r²SCAN+rVV10, mostly without a U, made every volume smaller than the measured one, by 6% on average. Its competing phases and elements may have used one too. Put on one zero, their energies agreed within 0.13 meV per atom in nine of ten, but about one magnetic run in fifty ended in another state."}, "notes": ["The hull is built from a list of measured and predicted phases of these elements, in the same method. Most of those were relaxed by a learned potential and then loosely by DFT, which in a few left the potential's cell as it was.", "In our tests the cohesive energies of 22 transition metals missed by 0.4 eV per atom on average, and a compound carries its elements' errors in proportion.", "A label such as F1 counts that element's sites, in the structure's order.", "The formation energy is relative to fcc Ag, black P (measured enthalpies usually start from red P or else from white P, which lies higher) and F₂ molecules.", "Our list of phases has no other structure of this formula, so none was compared.", "Without a U, the gap in r²SCAN+rVV10 of a compound with moments on an open d shell can be several times too narrow.", "r²SCAN+rVV10 can choose the wrong magnetic order, or give one to a crystal that really has none."], "caution": "Some of these results are doubtful; see the notes after them.", "structure": {"cell": {"a": 4.921, "b": 4.998, "c": 8.105, "alpha": 75.05, "beta": 88.1, "gamma": 67.13}, "sites": [["Ag", "1a", 0, 0, 0], ["P", "2i", 0.2488, 0.5224, 0.735], ["F", "2i", 0.0923, 0.285, 0.2617], ["F", "2i", 0.1933, 0.3042, 0.6453], ["F", "2i", 0.2272, 0.2902, 0.9327], ["F", "2i", 0.2858, 0.7424, 0.5701], ["F", "2i", 0.314, 0.7239, 0.8593], ["F", "2i", 0.4019, 0.6772, 0.2344]], "relaxed_in": "r²SCAN+rVV10", "before_relaxation": {"source": "a guess, made by putting other elements into another crystal's structure, and relaxing or resizing it with learned potentials", "space_group": "P-1", "cell": {"a": 5.003, "b": 5.109, "c": 8.423, "alpha": 77.08, "beta": 89, "gamma": 65.38}, "sites": [["Ag", "1a", 0, 0, 0], ["P", "2i", 0.2478, 0.4929, 0.7415], ["F", "2i", 0.0951, 0.3137, 0.2594], ["F", "2i", 0.2026, 0.2682, 0.6568], ["F", "2i", 0.2278, 0.2782, 0.9307], ["F", "2i", 0.2809, 0.6973, 0.5823], ["F", "2i", 0.3063, 0.6988, 0.8584], ["F", "2i", 0.4003, 0.7074, 0.2276]]}}, "values": {"formation_energy_eV_per_atom": -2.512, "energy_above_hull_meV_per_atom": 18, "cohesive_energy_eV_per_atom": 3.91, "band_gap_eV": 1.14, "gap_is_direct": false, "least_direct_gap_eV": 1.18, "density_g_per_cm3": 3.73, "volume_Å3_per_atom": 11.8, "magnetic_order": "ferromagnetic", "kind_of_order_is_decided_in_this_method": false, "net_moment_μB_per_formula_unit": 1.0, "dimensions_of_bonding": 2, "is_polar": false, "nearest_neighbours_Å": {"P–F": 1.55, "Ag–F": 2.11}, "neighbours": {"Ag": "6 F (2 at 2.11, 2 at 2.15 and 2 at 2.51 Å) [AgF₆ octahedron, uneven bonds, angles 80 to 100°; 2 more F at 2.98 Å]", "P": "6 F at 1.55 to 1.75 Å", "F1, F2 and F4": "1 P at 1.55 to 1.58 Å", "F3 and F5": "1 P at 1.71 to 1.75 Å and 1 Ag at 2.11 to 2.15 Å (P–F–Ag 127 to 131°)", "F6": "1 P at 1.61 Å and 1 Ag at 2.51 Å (P–F–Ag 142°)"}, "lowest_mixture_of_other_formulas": [{"formula": "PF5", "space_group": "P6_3/mmc", "share_of_atoms": 0.8, "formation_energy_eV_per_atom": -2.827, "structure_is_from": "the Materials Project"}, {"formula": "AgF2", "space_group": "Pbca", "share_of_atoms": 0.2, "formation_energy_eV_per_atom": -1.343, "structure_is_from": "the Materials Project"}], "energy_above_that_mixture_meV_per_atom": 18}, "notes_on_the_results": {"notes": ["DFT reaches this structure both by itself and after a learned potential has taken the relaxation's first steps. No distortion of lower symmetry was looked for, except any that an order of spins or orbitals brings, so the crystal may be unstable against one.", "The lowest orders that were compared lie within 1 meV per magnetic atom of each other, so in this method the crystal would order only below about 10 K, if at all, unless other pairs of spins couple more strongly.", "Through its 6 F, Ag shares corners with 6 P. Through its 6 F, P shares corners with 3 Ag.", "The strongest bonds, judged by their lengths, form layers, and the shortest contact between those is F–F at 2.83 Å.", "The magnetic order is undecided, since the lowest states are too close to rank with confidence.", "The band gap is indirect, from the zone-boundary point k = (0.5, 0, −0.5) to the zone-boundary point k = (0.5, 0.5, 0). Both edges of the gap belong to the minority spin. The least direct gap within one spin lies at a point near k = (0.57, 0.36, 0.11). Here k is in the reciprocal axes of the conventional cell."]}, "run_times": {"relaxation_and_ground_state": ["The learned potential PET-MAD, first guess at the structure, which DFT may not use (15 atoms): 14 s on 4 vCPUs (Intel Xeon).", "r²SCAN+rVV10 single point, 16 runs (spin-polarised): from 6 s (15 atoms, 72 k-points, light settings) to 17 s (30 atoms, 40 k-points, light settings) on 16 vCPUs (AMD EPYC), summing to 2.5 min.", "r²SCAN+rVV10 single point (15 atoms, 60 k-points, light settings): 11 s on 4 vCPUs (AMD EPYC).", "r²SCAN+rVV10 relaxation, 4 runs (spin-polarised): from 16 s (15 atoms, 60 k-points, 7 steps) to 39 s (30 atoms, 112 k-points, 2 steps) on 16 vCPUs (AMD EPYC), summing to 1.9 min.", "r²SCAN+rVV10 single point with band energies, 3 runs (15 atoms, 224 k-points, spin-polarised): from 18 s (bands at 15 k-points) to 37 s (bands at 194 k-points) on 16 vCPUs (AMD EPYC), summing to 79 s.", "Together these used 92 vCPU-minutes."]}}